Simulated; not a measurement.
{"step": "IrO(CH2CHCHCH2)* → Ir(CH2CHCHCH2)* + O*", "face": "Ir(211)", "about": "Part of a network of reactions for the thermal atomic layer deposition of Ir on itself. The slab was cut from the crystal at rev-vdW-DF2's lattice (a = 3.859 Å), and is 8.5 Å thick, with its lowest 50% of atoms held. It has (111) terraces three atoms wide, between (100) steps. In rev-vdW-DF2's tests of this slab with Cl, CO and an adatom, a finer k-mesh than the energies' moved an energy of adsorption by up to 0.008 eV (0.4%), a wider cell (where the site was the same) by 0.009 eV (0.5%), and more held layers by 0.02 eV (1.2%), where the percentages are of those energies' mean size.", "method": "Plane-wave PAW DFT in our DFT code. rev-vdW-DF2 made the structures and vibrations, from starts that learned potentials proposed, and r²SCAN+rVV10, optB88-vdW and RPBE are single points on those structures. optB88-vdW is close kin to rev-vdW-DF2, so their agreement shows little, and RPBE has no dispersion, so it binds large fragments too weakly. A star marks what is adsorbed. Each fragment is alone in its cell on a clean face, where a film that grows is crowded and rough. Energies are electronic, with no zero-point energy unless they say so. The slab is Ir72, with its lowest 36 atoms held, in a cell of 1.09 nm² by 25 Å, with a dipole correction. Its k-mesh is 2×2 shifted for structures and 3×3 shifted for energies, which are extrapolated from a Gaussian smearing of 0.2 eV. Each energy had a search for lower electronic states. rev-vdW-DF2's also tested for a magnet, and the other methods have spin only where it found one. Wavenumbers are with the slab held still, so by the reduced mass the stretch of a bond to one of its atoms is too low, by up to about half where that atom is much the lighter. Reactants and products are each at their lowest found, and apart, from runs that aren't among those timed here. Atoms count as bonded within 1.22 times the sum of their covalent radii plus 0.1 Å, and hollows of different stacking aren't told apart.", "search": "The learned potential PET-MAD began 18 scans and 40 guesses with the bonds half made, and refined the lowest, which it also tried at 24 other places. Another learned potential climbed from 32 copies of the lowest tops. A second search began from a low pose of IrO(CH2CHCHCH2)* that DFT had relaxed. DFT tried 6 of the lowest paths, and a lower one may exist. Moves between sites and conformers are taken to be faster than the step. One calculator jumped between all these structures, which is the likely cause of any warning on its trajectory's energy.", "known_errors": ["Against 15 barriers of small molecules on Ru, Rh, Ir and NiAl, derived from measurements (three are those of functionals that match molecular beams, one of them RPBE), the mean absolute error was 0.41 eV (46% of the mean size) in rev-vdW-DF2, 0.50 (55%) in r²SCAN+rVV10, 0.35 (39%) in optB88-vdW and 0.16 (18%) in RPBE. On average rev-vdW-DF2 put the 7 from the gas 0.56 eV (77%) too low, the 5 splittings on the surface 0.29 eV (31%) too low and the 3 recombinations 0.28 eV (22%) too high. In rev-vdW-DF2, 29 differences between them of over 0.2 eV (0.87 on average) were 58% off, and 86% had the right sign. So rev-vdW-DF2 missed our pass mark (0.2 eV and 25%, with differences under 50% off and 85% right in sign). RPBE met it. Trends between faces are barely tested. No measured case had a halogen, a precursor or a large ligand, or was on Mo or a silicide.", "In all 26 whole reactions that were checked against tabulated enthalpies (of metal halides, carbonyls and RuO₄), all four methods put the way from the gaseous precursor to the film too far uphill, by a mean 1.6 to 1.9 eV a molecule (47% to 57% of the mean size). Their spread doesn't show this error, and how it's shared among the steps is unknown.", "A random 162 steps were searched again on PET-MAD alone, about three times as hard and from another seed. In rev-vdW-DF2 its top was over 0.1 eV lower (about 14% of a typical barrier) in 24, and that much higher in 11. Only 10 of the lower ones were converged saddles that lead to the products, and those were at most 0.5 eV lower.", "As a test of the program alone, VASP made r²SCAN+rVV10 single points on the same structures for 1099 steps of smaller fragments without spin. Its barriers differed from our DFT code's by a mean 0.004 eV (0.6% of their mean size), and by at most 0.03."], "outcome": "The top is a saddle that was converged on DFT's forces, with a negative curvature along its mode. DFT relaxations from its two sides gave the structures before and after it. Those could stop at 0.05 eV/Å, so either may be a shelf and no true minimum.", "top_above_the_reactants_eV": {"rev-vdW-DF2": 0.56, "r²SCAN+rVV10": 0.6, "optB88-vdW": 0.53, "RPBE": 0.49, "range": "0.11 eV, 20% of their mean size (0.07 eV without RPBE)"}, "reaction_energy_eV": {"rev-vdW-DF2": -0.63, "r²SCAN+rVV10": -0.71, "optB88-vdW": -0.63, "RPBE": -0.74, "range": "0.11 eV, 16% of their mean size (0.08 eV without RPBE)", "signs": "agree"}, "rates": {"about": "By transition-state theory, at kT/h over the highest in free energy of the top and the two sides, with no tunnelling, diffusion or count of equivalent paths. Where two fragments meet, a constant is per site, and is to be multiplied by both coverages. The adsorbate's atoms vibrate harmonically on a rigid slab, with imaginary modes and those under 50 cm⁻¹ raised to that, which understates the entropy of what is loosely bound.", "°C": [200, 300, 400], "forward": {"rev-vdW-DF2_zero_point_change_to_the_top_eV": -0.04, "rev-vdW-DF2_prefactor_over_the_top_at_300_°C_per_s": "1.5e+13", "log10_rate_constant_per_s": {"rev-vdW-DF2": [7.6, 8.6, 9.3], "r²SCAN+rVV10": [7.1, 8.2, 9.0], "optB88-vdW": [7.9, 8.8, 9.5], "RPBE": [8.3, 9.2, 9.8], "range": [1.2, 1.0, 0.8], "range_without_RPBE": [0.8, 0.6, 0.5]}}, "backward": {"rev-vdW-DF2_zero_point_change_to_the_top_eV": -0.01, "rev-vdW-DF2_prefactor_over_the_top_at_300_°C_per_s": "7.1e+12", "log10_rate_constant_per_s": {"rev-vdW-DF2": [0.4, 2.6, 4.1], "r²SCAN+rVV10": [-1.0, 1.4, 3.1], "optB88-vdW": [0.6, 2.7, 4.3], "RPBE": [-0.1, 2.2, 3.8], "range": [1.6, 1.3, 1.2], "range_without_RPBE": [1.6, 1.3, 1.2]}}}, "in_rev-vdW-DF2": {"apart": {"IrO(CH2CHCHCH2)*": "Ir to 5 Ir; C to 1 Ir (×2); O to 1 Ir", "Ir(CH2CHCHCH2)*": "Ir to 5 Ir; C to 1 Ir (×3)", "O*": "O to 2 Ir"}, "along_the_path": {"before": {"eV_against_the_top_on_the_structures_mesh": -0.53, "parting_Ir1–O12_Å": 1.98, "bonded": "Ir to 5 Ir; C to 1 Ir (×2); O to 1 Ir"}, "top": {"eV_against_the_top_on_the_structures_mesh": 0.0, "parting_Ir1–O12_Å": 2.52, "bonded": "Ir to 5 Ir; C to 1 Ir (×2); O to 1 Ir"}, "after": {"eV_against_the_top_on_the_structures_mesh": -0.85, "parting_Ir1–O12_Å": 3.53, "bonded": "Ir to 5 Ir; C to 1 Ir (×2); O to 2 Ir"}}, "at_the_top": {"bonds_to_the_slab_Å": {"Ir1–Ir(s)": [2.59, 2.66, 2.66, 2.74, 2.74], "C7–Ir(s)": [2.2], "C9–Ir(s)": [2.1], "O12–Ir(s)": [1.86]}, "own_bonds_Å": {"Ir1–C2": 2.12, "Ir1–C5": 2.17, "C2–C5": 1.43, "C5–C7": 1.48, "C7–C9": 1.48}, "bader_charge_e": -0.61, "bader_charges_e": {"Ir1": 0.24, "C2": -0.12, "C5": -0.06, "C7": -0.08, "C9": -0.13, "O12": -0.74}, "work_function_eV": {"clean": 5.53, "with_it": 4.94}, "d_band_centre_of_the_bonded_atoms_when_clean_eV": -2.07, "largest_move_of_a_slab_atom_Å": 0.14, "wavenumbers_cm-1": "256i 79 87 99 114 133 151 179 284 340 418 465 510 560 631 639 731 817 871 907 925 995 1009 1079 1159 1176 1245 1373 1386 1444 2934 2943 3004 3011 3017 3088", "structure_Å": "Ir1 0.00 0.00 0.83; C2 0.48 -0.19 2.88; H3 -0.40 -0.54 3.43; H4 0.94 0.72 3.28; C5 1.29 -1.12 2.17; H6 2.34 -0.86 1.97; C7 0.94 -2.55 2.02; H8 0.09 -2.86 2.65; C9 2.05 -3.53 1.95; H10 1.91 -4.40 2.61; H11 3.05 -3.10 2.05; O12 -2.42 0.26 1.48; Ir(s) 1.29 -0.85 -1.34; Ir(s) -0.87 0.89 -1.44; Ir(s) 1.57 1.70 -0.63; Ir(s) -2.37 -0.91 0.04; Ir(s) -0.15 -2.64 0.11; Ir(s) 1.88 -4.39 0.04"}}, "run_times": ["a search for a fragment's poses with the learned potential PET-MAD (84 atoms): 1,074 s on 16 vCPUs (Intel Xeon).", "a search for a step's saddles with the learned potential PET-MAD, 2 runs (84 atoms): 600 to 775 s each on 16 vCPUs (AMD EPYC).", "rev-vdW-DF2 search for a saddle and its ends in our DFT code, with the learned potential PET-MAD choosing the steps, 3 runs (84 atoms): 973 to 1,098 s each on 16 vCPUs (Intel Xeon).", "rev-vdW-DF2 relaxation of a slab in our DFT code (72 atoms): 37 s on 16 vCPUs (AMD EPYC).", "rev-vdW-DF2 single point on a slab in our DFT code, with a search for lower electronic states, 3 runs (72 to 84 atoms): 23 to 493 s each on 16 vCPUs (AMD EPYC, Intel Xeon).", "r²SCAN+rVV10 single point on a slab in our DFT code, with a search for lower electronic states, 2 runs (72 to 84 atoms): 120 to 338 s each on 16 vCPUs (AMD EPYC, Intel Xeon).", "optB88-vdW single point on a slab in our DFT code, with a search for lower electronic states, 2 runs (72 to 84 atoms): 48 to 67 s each on 16 vCPUs (AMD EPYC).", "RPBE single point on a slab in our DFT code, with a search for lower electronic states, 2 runs (72 to 84 atoms): 37 to 230 s each on 16 vCPUs (AMD EPYC, Intel Xeon).", "searches for saddles and their ends with a learned potential, and not DFT (84 atoms): 22 s on one shared H100.", "rev-vdW-DF2 force constants of an adsorbate by finite differences in our DFT code, 2 runs (84 atoms): 1,883 to 2,277 s each on 16 vCPUs (Intel Xeon)."]}